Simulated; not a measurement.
{"fragment": "CO", "formula": "CO", "covered_by": "Ni*, 18 in the cell, or 15.6 a nm²", "face": "NiSi₂(111)", "about": "Part of a network of reactions for the thermal atomic layer deposition of NiSi2 on itself. The slab was cut from the crystal at rev-vdW-DF2's lattice (a = 5.437 Å), and is 10.9 Å thick, with its lowest 50% of atoms held and Si outermost. In rev-vdW-DF2 it had the lowest surface energy of 18 endings of 9 low-index faces that aren't polar, each in its smallest cell, at chemical potentials midway between those of the film's equilibria with its two neighbouring solids. In rev-vdW-DF2's tests of this slab with Cl, CO and an adatom, a finer k-mesh than the energies' moved an energy of adsorption by up to 0.02 eV (2.5%), a wider cell (where the site was the same) by 0.009 eV (1.1%), and more held layers by 0.01 eV (1.2%), where the percentages are of those energies' mean size.", "method": "Plane-wave PAW DFT in our DFT code. rev-vdW-DF2 made the structures and vibrations, from starts that learned potentials proposed, and r²SCAN+rVV10, optB88-vdW and RPBE are single points on those structures. optB88-vdW is close kin to rev-vdW-DF2, so their agreement shows little. RPBE has no dispersion, so it binds large fragments too weakly, to the slab and to each other. A star marks what is adsorbed. Energies are electronic, with no zero-point energy unless they say so. PET-MAD ran with D3 dispersion. The slab is Ni36Si72, with its lowest 54 atoms held, in a cell of 1.15 nm² by 30 Å, with a dipole correction. Its k-mesh is 2×2 shifted for structures and 3×3 shifted for energies, which are extrapolated from a Gaussian smearing of 0.2 eV. Each energy had a search for lower electronic states. rev-vdW-DF2's also tested for a magnet, and the other methods have spin only where it found one. But r²SCAN+rVV10, which favours magnets, was tried with spin on this layer in any case. In a bond or a structure the slab's atoms are marked (s) and the layer's (l), and z is from the slab's highest atom under the layer alone. Atoms count as bonded within 1.22 times the sum of their covalent radii plus 0.1 Å, and hollows of different stacking aren't told apart. Wavenumbers are with the slab held still, so by the reduced mass the stretch of a bond to one of its atoms is too low, by up to about half where that atom is much the lighter. The layer is held still too, so the stretch of a heavy atom's bond to one of its light atoms can be several times too low. The layer serves as the surface. Its atoms stay near their places in the lowest arrangement found in which all touch the slab, and none of the slab's moves by over about 1.8 Å. Each energy is taken against that layer alone. Whatever the equation names is added to the whole layer. Whether such a layer would form, or last at a process's temperature, isn't tested here.", "the_layer_alone_in_rev-vdW-DF2": {"copies_by_their_bonds": {"Ni to 3 Ni and 4 Si": 9, "Ni to 1 Ni and 3 Si": 9}, "contacts_of_bonding_length_between_copies": {"Ni–Ni": 27}, "it_rebuilds_the_face": "It moves atoms of the slab by up to about 1.4 Å."}, "known_errors": ["Against 9 binding energies of H, O and small molecules on Ru, Rh and Ir, derived from measurements, the mean absolute error was 0.33 eV (29% of the mean size) in rev-vdW-DF2, 0.49 (43%) in r²SCAN+rVV10, 0.33 (29%) in optB88-vdW and 0.29 (25%) in RPBE. In rev-vdW-DF2, all of them were too strong. RPBE's error is mostly that of NH₃ and two alkanes, which it binds too weakly or not at all. In rev-vdW-DF2, 7 differences between them of over 0.2 eV (0.61 on average) were 25% off, and 100% had the right sign. So rev-vdW-DF2 missed our pass mark (0.2 eV and 25%, with differences under 50% off and 85% right in sign). Trends between faces are barely tested. No measured case had a halogen, a precursor or a large ligand, or was on Mo or a compound.", "That check is of clean faces. Among spectators only two values were checked, water's binding among O on Ru and CO's barrier to burning among O on Rh (with 0.44 of a layer, against the measured 0.5), and the mean absolute error was 0.18 eV (20% of the mean size) in rev-vdW-DF2, 0.33 (37%) in r²SCAN+rVV10, 0.18 (21%) in optB88-vdW and 0.27 (30%) in RPBE. These are too few for a pass.", "A lower arrangement may exist. A fragment that is no step's reactant has seldom had such a start.", "Of 161 random states and tops on covered faces, a search twice as long from another seed found one lower by over 0.1 eV for 29 (18%), by 1.12 eV at most, and only a higher one for 25. It found one for 1 of the 2 that had none.", "In 14 random cases with no spin in the narrower cells, VASP's r²SCAN+rVV10 gave the saddles' heights over their two ends within 0.008 eV of this program's on average (1.0% of their mean size), and 0.04 eV at worst."], "search": "The learned potential PET-MAD relaxed 40 starts, and then 16 changes to the lowest. Another learned potential relaxed the lowest again, with more starts. DFT relaxed 2 of the proposed structures.", "reaction": "CO(g) → CO*", "its_energy_eV": {"covered": {"rev-vdW-DF2": -1.65, "r²SCAN+rVV10": -1.84, "optB88-vdW": -1.59, "RPBE": -1.29, "range": "0.55 eV, 35% of their mean size (0.25 eV without RPBE)", "signs": "agree"}, "clean": {"rev-vdW-DF2": -0.26, "r²SCAN+rVV10": -0.31, "optB88-vdW": -0.27, "RPBE": 0.03}}, "rise_from_the_clean_face_eV": {"rev-vdW-DF2": -1.39, "r²SCAN+rVV10": -1.53, "optB88-vdW": -1.33, "RPBE": -1.33, "range": "0.20 eV, 14% of their mean size (0.20 eV without RPBE)", "signs": "agree"}, "in_rev-vdW-DF2": {"bonded": "C to 1 Ni", "bonded_on_the_clean_face": "C to 1 Si", "bonds_to_the_slab_Å": {"C1–Ni(l)": [1.77]}, "own_bonds_Å": {"C1–O2": 1.15}, "bader_charge_e": -0.18, "bader_charges_e": {"C1": 0.93, "O2": -1.11}, "work_function_eV": {"the_layer_alone": 4.96, "with_it": 5.07}, "wavenumbers_cm-1": "42 44 359 360 399 2017", "structure_Å": "C1 0.00 0.00 2.46; O2 0.01 0.00 3.61; Ni(l) -0.02 0.00 0.68"}, "run_times": ["a search for a fragment's layers with the learned potential PET-MAD (135 atoms): 3,081 s on 16 vCPUs (AMD EPYC).", "anneals by molecular dynamics, and relaxations with a learned potential, and not DFT (126 atoms): 50 s on one shared H100.", "relaxations with a learned potential, and not DFT, 2 runs (126 to 128 atoms): 1 to 8 s each on one shared H100.", "rev-vdW-DF2 relaxation of a slab in our DFT code, 4 runs (126 to 128 atoms): 123 to 324 s each on 16 vCPUs (AMD EPYC, Intel Xeon).", "rev-vdW-DF2 single point on a slab in our DFT code, with a search for lower electronic states, 4 runs (126 to 128 atoms): 41 to 895 s each on 16 vCPUs (AMD EPYC, Intel Xeon).", "a search for a fragment's poses with the learned potential PET-MAD (128 atoms): 376 s on 16 vCPUs (AMD EPYC).", "r²SCAN+rVV10 single point on a slab in our DFT code, with a search for lower electronic states, 2 runs (126 to 128 atoms): 452 to 481 s each on 16 vCPUs (Intel Xeon).", "optB88-vdW single point on a slab in our DFT code, with a search for lower electronic states, 2 runs (126 to 128 atoms): 83 to 110 s each on 16 vCPUs (AMD EPYC, Intel Xeon).", "RPBE single point on a slab in our DFT code, with a search for lower electronic states, 2 runs (126 to 128 atoms): 60 to 217 s each on 16 vCPUs (AMD EPYC, Intel Xeon).", "r²SCAN+rVV10 single point on a slab in our DFT code, with a search for lower electronic states, 2 runs (126 to 128 atoms): 424 to 729 s each on 32 vCPUs (Intel Xeon).", "rev-vdW-DF2 force constants of an adsorbate by finite differences in our DFT code (128 atoms): 370 s on 16 vCPUs (AMD EPYC)."]}